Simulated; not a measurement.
{"formula": "Ca5BiP2", "space_group": "I4/mcm", "property": "relaxed structure and formation energy", "method": {"name": "r²SCAN+rVV10", "program": "our DFT code", "known_error": "On compounds with a large volume per atom in our tests, it missed measured formation enthalpies by 0.06 eV per atom and volumes by 1.7% on average. Its competing phases and elements may have used any of our builds. Put on one zero, their energies agreed within 0.13 meV per atom in nine of ten, but about one magnetic run in fifty ended in another state."}, "notes": ["A learned potential took the relaxation's first steps, and DFT finished it. No distortion of lower symmetry was looked for, except any that an order of spins or orbitals brings, so the crystal may be unstable against one.", "The values with spin–orbit coupling rest on a further run, with no atom moved and the spins started along c. All the others leave it out. In our tests on six compounds, our DFT code and VASP differed by 0.01 eV per atom on average in the coupling's effect on the formation energy.", "Without spin–orbit coupling, which lowers free atoms of Tl, Pb, Bi and Po, the cohesive energy is too high.", "A label such as Ca1 counts that element's sites, in the structure's order.", "The formation energy is relative to fcc Ca, rhombohedral Bi and black P (measured enthalpies usually start from red P or else from white P, which lies higher).", "Our list of phases has no other structure of this formula, so none was compared.", "Its gap is called direct or indirect in the zone of the magnetic cell, which is twice as large as the crystal's primitive cell and folds its bands.", "r²SCAN+rVV10 can choose the wrong magnetic order, or give one to a crystal that really has none."], "caution": "Some of these results are doubtful; see the notes after them.", "structure": {"cell": {"a": 7.952, "c": 13.723}, "sites": [["Ca", "4c", 0, 0, 0], ["Ca", "16l", 0.1498, 0.6498, 0.1308], ["Bi", "4a", 0, 0, 0.25], ["P", "8h", 0.3416, 0.8416, 0]], "relaxed_in": "r²SCAN+rVV10", "before_relaxation": {"source": "a guess, made by putting other elements into another crystal's structure, and relaxing or resizing it with learned potentials", "space_group": "I4/mcm", "cell": {"a": 7.955, "c": 13.865}, "sites": [["Ca", "4c", 0, 0, 0], ["Ca", "16l", 0.1502, 0.6502, 0.13], ["Bi", "4a", 0, 0, 0.25], ["P", "8h", 0.3417, 0.8417, 0]]}}, "values": {"formation_energy_eV_per_atom": -1.244, "energy_above_hull_meV_per_atom": 0, "cohesive_energy_eV_per_atom": 3.83, "band_gap_eV": 0.63, "gap_is_direct": false, "least_direct_gap_eV": 0.8, "density_g_per_cm3": 3.61, "volume_Å3_per_atom": 27.12, "magnetic_order": "antiferromagnetic", "kind_of_order_is_decided_in_this_method": true, "net_moment_μB_per_formula_unit": 0.0, "formation_energy_with_spin_orbit_eV_per_atom": -1.234, "band_gap_with_spin_orbit_eV": 0.62, "dimensions_of_bonding": 3, "is_polar": false, "nearest_neighbours_Å": {"Ca–P": 2.81, "Ca–Bi": 3.43}, "neighbours": {"Ca1": "4 P at 2.99 Å and 2 Bi at 3.43 Å", "Ca2": "3 P (1 at 2.81 and 2 at 3.04 Å), 1 Ca at 3.37 Å and 2 Bi at 3.44 Å", "Bi": "10 Ca (2 at 3.43 and 8 at 3.44 Å)", "P": "8 Ca (2 at 2.81, 2 at 2.99 and 4 at 3.04 Å)"}, "lowest_mixture_of_other_formulas": [{"formula": "Ca5P3", "space_group": "P6_3/mcm", "share_of_atoms": 0.667, "formation_energy_eV_per_atom": -1.28, "structure_is_by_analogy": true}, {"formula": "Ca5Bi3", "space_group": "Pnma", "share_of_atoms": 0.333, "formation_energy_eV_per_atom": -1.048, "structure_is_from": "the Materials Project"}], "energy_above_that_mixture_meV_per_atom": -41}, "notes_on_the_results": {"notes": ["The hull is built from a list of measured and predicted phases of these elements, in the same method. Most of those were relaxed by a learned potential and then loosely by DFT, which in a few left the potential's cell as it was. Unlike the crystal, the competing phases and elements weren't searched for opposed orders of spins that no one atom holds, which could lower some of them.", "Through its 4 P, Ca1 shares edges with 8 Ca, and corners with 12 Ca (Ca–P–Ca 136 to 140°). Through its 3 P, Ca2 shares a face with 1 Ca, edges with 4 Ca, and corners with 10 Ca (Ca–P–Ca 94 to 146°). That count leaves out Bi.", "The relaxed crystal is itself among the listed phases, one built by analogy with a form of Ca₅Si₂Bi.", "Each spin is spread over several atoms or lies between them. The spin density's absolute value adds up to 0.90 μB per formula unit, and the moments within atomic spheres, without their signs, to 0.16. The state that counts as parallel spins has a net moment of 1.00 μB per formula unit.", "Spin–orbit coupling changes the gap by at most a third, and on average narrows the direct gaps by under a third of the least one, so the bands are taken not to be inverted by it. Its band edges weren't searched for again with spin–orbit coupling, so its gap with that may be too wide."]}, "run_times": {"relaxation_and_ground_state": ["The learned potential PET-MAD, first guess at the structure, which DFT may not use (16 atoms): 14 s on 4 vCPUs (AMD EPYC).", "Our DFT code, r²SCAN+rVV10 single point, 8 runs (16 atoms): from 9 s (32 k-points, light settings) to 45 s (32 k-points, spin-polarised, light settings) on 4 vCPUs (AMD EPYC), summing to 2.8 min.", "Our DFT code, r²SCAN+rVV10 single point, 6 runs: from 10 s (16 atoms, 200 k-points) to 21 s (16 atoms, 32 k-points, spin-polarised, light settings) on 16 vCPUs (AMD EPYC), summing to 74 s.", "Our DFT code, r²SCAN+rVV10 relaxation, 3 runs (16 atoms): from 10 s (5×5×5 k-mesh, 2 steps) to 16 s (75 k-points, spin-polarised, 5 steps) on 16 vCPUs (AMD EPYC), summing to 38 s.", "Our DFT code, r²SCAN+rVV10 single point, 20 runs (spin-polarised): from 17 s (16 atoms, 16 k-points, light settings) to 2.7 min (32 atoms, 64 k-points) on 4 vCPUs (Intel Xeon), summing to 26 min.", "Our DFT code, r²SCAN+rVV10 single point with band energies, 2 runs (32 atoms, 64 k-points, spin-polarised): 1.9 min (bands at 32 k-points) and 3.8 min (bands at 29 k-points) on 16 vCPUs (Intel Xeon).", "Our DFT code, r²SCAN+rVV10 single point with band energies, 2 runs (32 atoms, spin-polarised): 3.9 min (16 k-points, bands at 11 k-points) and 6.0 min (64 k-points, bands at 8 k-points) on 4 vCPUs (Intel Xeon).", "Our DFT code, r²SCAN+rVV10+SOC single point with band energies (32 atoms, 16 k-points, bands at 11 k-points): 26 min on 16 vCPUs (Intel Xeon).", "Together these used 12 vCPU-hours."]}}